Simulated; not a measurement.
{"defect": "interstitial H", "place": "0.9 Å into the bixbyite In₂O₃ from interface 1, bixbyite In₂O₃(001) under amorphous Al₂O₃", "stack": "amorphous Al₂O₃ on bixbyite In₂O₃(001)", "series": ["interstitial H in a stack of amorphous Al₂O₃ on bixbyite In₂O₃(001), by its depth at interface 1, bixbyite In₂O₃(001) under amorphous Al₂O₃"], "model": "The clean cell has 230 atoms and is 10.2 × 10.2 Å in the plane. It repeats 15 Å of bixbyite In₂O₃ and 12 Å of amorphous Al₂O₃, with no vacuum. The periodic stack has 15 Å of bixbyite In₂O₃(001), at its own lattice, and 12 Å of amorphous Al₂O₃, with two abrupt interfaces and no hydrogen. The glass was melted and quenched between the crystal's faces, with springs to keep the crystal whole, on the learned potential NEP89, and then annealed on the learned potential PET-MAD, while a restraint kept the layers from polarising along the normal. This one was chosen from 8 that r²SCAN relaxed, by their energies, gaps, built-in fields and odd coordinations. r²SCAN aged it by keeping whichever of 140 local disturbances lowered it, and relaxed its atoms and its period. It is one model of many possible local structures. The disorder of so small a cell leaves a built-in field of about 0.5 V/nm in the film, in HSE06, which shifts its levels with depth.", "method": "Plane-wave PAW DFT in our DFT code, with waves that fade out about a cutoff of 510 eV and end at 561, the one k-point (¼, ¼, ¼) and 0.01 eV of Gaussian smearing. The meta-GGA r²SCAN and the screened hybrid HSE06 each relaxed all the atoms, at a fixed lattice. The learned potential PET-MAD, which knows no charge, relaxed 70 starts near this site and proposed 30 forms. Rough neutral single points, and then the relaxed states' orbitals, suggested which charges could be stable with the Fermi level between about -0.2 and 4.2 eV on HSE06's scale below. No charge past ±4 was tried, nor past ±2 in a cell that differs from the clean one only by an O atom or an added H. r²SCAN relaxed the likeliest forms, and some that were built by rule, with the charge +1, 0 or −1. In each charge that it held, it also relaxed any new form among the lowest two that another learned potential found from those forms and 32 or more distortions. That search had two rounds, whose starts and forms are counted together, repeats included. The second had more and other distortions, and handed up to twice as many forms to r²SCAN. HSE06 relaxed the lowest of them and further starts, with the charge +1, 0 or −1. Each charge's lowest state was then solved again, in every functional, with a free spin and a search for lower electronic states. A charge counts only if it stays at the defect. Its periodic images are removed by this study's own solution of Komsa and Pasquarello's model, with a Gaussian charge and a fitted dipole between layers of calculated permittivity, lined up at the far atoms. As a check, HSE06 relaxed each state again in a cell of twice the area, without that search. A layer's band edges are calculated apart, in the same functional on a k-mesh, and lined up by the potential at its inner atoms. They are the bulk material's, and lack a thin layer's confinement, though a monolayer's are those of the lone sheet. A crystal's have r²SCAN's shift from spin–orbit coupling, which nothing else has, and a glass's lie in the tails of its bands. No energy has vibrations or temperature.", "known_errors": "Against 10 measured levels of dangling bonds at Si and SiC under SiO₂, HSE06 was 0.58 eV off on average (28% of the gap). That failed our check, as it did no better between like cases than predicting no change. On Si its +1/0 levels were on average 0.31 eV too low (28%), and its 0/−1 levels 0.13 eV too high (12%). On SiC those of a C adatom over a second-layer C, which may not be the measured centre, were 2.01 eV too high (62%). Against 46 measured levels of main-group defects in bulk crystals, placed in the middle of such stacks' channels, HSE06 gave a value for 43, and was 0.13 eV off on average (7% of the gap). That missed our marks, but beat predicting no change between like cases. Against 24 measured levels of transition metals placed likewise, HSE06 was 0.18 eV off on average (13% of the gap). That passed our check. Against 9 measured levels in insulators, which are less surely assigned, HSE06 gave a value for 7, and was 0.54 eV off on average (8% of the insulator's calculated gap), mostly too low. That missed our marks, but beat predicting no change between like cases. Against 36 measured valence offsets at insulators, HSE06 was 0.73 eV off on average (36% of their size), mostly too low. That missed our marks, but beat predicting no change between like cases. HSE06's isotropic hyperfine couplings were a median of 22% from 9 measured ones. That missed our marks, but beat predicting no change between like cases. A 4×4 k-mesh moved r²SCAN's formation energies of seven defects by up to 0.03 eV (about 1%) in a stack on Si that is 12 Å wide, and a Si vacancy's by 0.18 eV (about 5%) in one of 11 Å. The search for forms had one round unless the method says two, and it can miss a lower one, above all in a glass. After one round, a harder search put some charge over 0.1 eV lower in r²SCAN in 18 of 70 random defects, by 0.55 eV on average (19% of those formation energies) and up to 1.3. After two, a third round did so in 8 of 50 others, by 0.47 eV on average (23% of those formation energies) and up to 1.0. A state with fewer than two unpaired electrons had our DFT code's light search for lower electronic states, and its standard one lowered none of 180 such states. In 139 defects, VASP's r²SCAN levels on the same structures differed by 0.02 eV on average (0.8% of the first layer's HSE06 gap).", "notes": ["In HSE06 these atoms have left their sites in the clean stack, by up to 2.0 Å: in charge +1, Al164. The energies and levels of such a charge include that rearrangement.", "In charge +1 it lies 2.7 Å into the amorphous Al₂O₃ from interface 1, bixbyite In₂O₃(001) under amorphous Al₂O₃.", "At a level outside the gap of bixbyite In₂O₃, one of the two charges would in time give its carrier to those bands. It stays at the defect here, since this thin cell's gap is wider or its own atoms hold it."], "conventions": "Edges, levels and orbitals count from each functional's own valence edge of bixbyite In₂O₃, where that layer comes nearest to the defect. A formation energy has the Fermi level there, and exchanges atoms with H₂ molecules. Atoms keep their numbers in the clean stack. The near atoms' places count from the defect's centre, with z across the layers. Each is at its periodic image nearest that, so a bond may cross the cell's edge. An IAO charge is an atom's charge in our DFT code's intrinsic atomic orbitals. A distortion includes any shift of whole layers against each other, which so small a cell can exaggerate.", "band_edges_eV": {"HSE06": {"bixbyite In₂O₃": {"valence": 0.0, "conduction": 2.6}, "amorphous Al₂O₃": {"valence": -0.17, "conduction": 5.27}}, "HISS": {"bixbyite In₂O₃": {"valence": 0.0, "conduction": 3.55}, "amorphous Al₂O₃": {"valence": -0.25, "conduction": 6.26}}, "TASK": {"bixbyite In₂O₃": {"valence": 0.0, "conduction": 2.67}, "amorphous Al₂O₃": {"valence": -0.12, "conduction": 6.0}}, "r²SCAN": {"bixbyite In₂O₃": {"valence": 0.0, "conduction": 1.67}, "amorphous Al₂O₃": {"valence": -0.05, "conduction": 4.33}}, "G₀W₀ from HSE06, in the bulk crystal, on HSE06's scale, with no like correction to the defect's levels": {"known_error": "G₀W₀'s edges aren't shown to be better than the hybrids'. It has no vertex terms or vibrations, its gap of Si is 1.41 eV, or 26% over the 1.12 measured at room temperature, and a start from r²SCAN made seven crystals' gaps 6 to 15% narrower.", "bixbyite In₂O₃": {"valence": -0.86, "conduction": 2.54}}}, "lowest held charges as the Fermi level rises through the gap of bixbyite In₂O₃": {"HSE06": ["+1"], "HISS": ["+1"], "TASK": ["+1"], "r²SCAN": ["+1"]}, "charge_transition_levels": [{"charges": "+1/0", "eV": {"HSE06": 6.31, "HISS": 7.29, "TASK": 5.11, "r²SCAN": 5.14}, "against bixbyite In₂O₃": {"over the conduction edge": ["HSE06", "HISS", "TASK", "r²SCAN"]}, "in_HSE06": {"both_charges_can_be_the_lowest": false, "mass_weighted_distortion_angstrom_root_u": 17.1, "note": "The two charges differ in their bonds, so the distortion and any relaxation energy include that rebonding, which may have a barrier.", "from the edges of bixbyite In₂O₃, eV": {"over_valence": 6.31, "under_conduction": -3.7}, "from the edges of amorphous Al₂O₃, eV": {"over_valence": 6.47, "under_conduction": -1.03}, "at the fixed atoms of charge 0": {"vertical_level_eV": 0.39, "relaxation_energy_eV": 5.92}, "eV in a cell of twice the area": 6.21}}, {"charges": "+1/−1", "eV": {"HSE06": 4.09, "HISS": 4.79, "TASK": 3.23, "r²SCAN": 3.2}, "against bixbyite In₂O₃": {"over the conduction edge": ["HSE06", "HISS", "TASK", "r²SCAN"]}, "in_HSE06": {"both_charges_can_be_the_lowest": true, "mass_weighted_distortion_angstrom_root_u": 15.7, "note": "The two charges differ in their bonds, so the distortion and any relaxation energy include that rebonding, which may have a barrier.", "from the edges of bixbyite In₂O₃, eV": {"over_valence": 4.09, "under_conduction": -1.48}, "from the edges of amorphous Al₂O₃, eV": {"over_valence": 4.25, "under_conduction": 1.19}, "eV in a cell of twice the area": 4.04}}, {"charges": "0/−1", "eV": {"HSE06": 1.86, "HISS": 2.3, "TASK": 1.35, "r²SCAN": 1.25}, "against bixbyite In₂O₃": {"in the gap": ["HSE06", "HISS", "TASK", "r²SCAN"]}, "in_HSE06": {"both_charges_can_be_the_lowest": false, "mass_weighted_distortion_angstrom_root_u": 6.8, "note": "The two charges differ in their bonds, so the distortion and any relaxation energy include that rebonding, which may have a barrier.", "from the edges of bixbyite In₂O₃, eV": {"over_valence": 1.86, "under_conduction": 0.74}, "from the edges of amorphous Al₂O₃, eV": {"over_valence": 2.03, "under_conduction": 3.41}, "at the fixed atoms of charge 0": {"vertical_level_eV": 3.33}, "at the fixed atoms of charge −1": {"vertical_level_eV": 0.53, "relaxation_energy_eV": 1.34}, "eV in a cell of twice the area": 1.88}}], "U = E(q+1) + E(q−1) − 2E(q), in eV, by q": {"0": {"HSE06": -4.44, "HISS": -4.99, "TASK": -3.76, "r²SCAN": -3.89}}, "charge_states": [{"charge": "+1", "formation_energy_eV": {"HSE06": -3.65, "HISS": -4.52, "r²SCAN": -2.63}, "in_HSE06": {"net_spin_moment_mu_B": 0, "atoms": [{"atom": "H231", "bonds_angstrom": {"O203": 0.977}, "iao_charge": 0.41}, {"atom": "In43", "bonds_angstrom": {"O113": 2.103, "O103": 2.103, "O219": 2.103, "O98": 2.202, "O85": 2.218}, "iao_charge": 1.28, "iao_charge_in_the_clean_stack": 1.26}, {"atom": "O114", "bonds_angstrom": {"Al143": 1.873, "Al147": 1.884, "In48": 2.072}, "bond_angles_degrees": [91.1, 103.3, 130.5], "iao_charge": -0.86, "iao_charge_in_the_clean_stack": -0.83}, {"atom": "In48", "bonds_angstrom": {"O100": 2.038, "O172": 2.05, "O114": 2.072, "O97": 2.122, "O206": 2.455}, "iao_charge": 1.24, "iao_charge_in_the_clean_stack": 1.26}, {"atom": "O193", "bonds_angstrom": {"Al147": 1.776, "Al151": 1.793, "Al138": 2.0}, "bond_angles_degrees": [92.4, 131.4, 136.1], "iao_charge": -0.9, "iao_charge_in_the_clean_stack": -0.91}, {"atom": "O113", "bonds_angstrom": {"Al130": 1.729, "In43": 2.103, "In41": 2.135}, "bond_angles_degrees": [103.6, 105.8, 119.9], "iao_charge": -0.86, "iao_charge_in_the_clean_stack": -0.85}, {"atom": "Al143", "bonds_angstrom": {"O120": 1.813, "O203": 1.816, "O206": 1.833, "O199": 1.863, "O114": 1.873}, "iao_charge": 1.33, "iao_charge_in_the_clean_stack": 1.31}, {"atom": "Al133", "bonds_angstrom": {"O180": 1.825, "O217": 1.866, "O210": 1.891, "O230": 1.916, "O165": 1.931}, "iao_charge": 1.32, "iao_charge_in_the_clean_stack": 1.32}], "new_bonds_angstrom": {"Al133–O230": 1.92, "Al138–O193": 2.0, "Al143–O199": 1.86, "Al164–O196": 1.77, "Al164–O221": 1.81, "O203–H231": 0.98}, "broken_bonds_angstrom": {"In43–O114": 2.99, "In48–O193": 3.52, "O113–Al143": 3.45, "Al133–O196": 3.36, "Al133–O221": 2.82, "Al150–O165": 2.46, "Al150–O196": 3.14, "Al164–O184": 3.3, "Al164–O199": 2.99, "Al164–O203": 3.91}, "largest_move_of_a_host_atom_angstrom": {"within 5 Å": 2.01, "beyond": 0.96}, "included_correction_for_periodic_images_eV": 0.01, "near_atoms_angstrom": {"O101": [-0.49, -0.74, -1.54], "In46": [0.91, -1.81, -0.45], "In41": [-1.86, 0.83, -0.75], "O113": [-0.98, 2.1, 0.72], "O206": [1.88, -1.03, 1.19], "O203": [-0.31, -0.3, 2.63], "O227": [-2.53, -0.5, 0.73], "O205": [-0.6, -2.53, 0.82], "Al140": [-1.53, -1.39, 1.81], "O100": [2.23, -0.36, -1.57], "Al143": [1.41, 0.26, 2.4], "O85": [-0.38, 2.01, -1.94], "O114": [2.08, 1.62, 1.31], "In40": [0.69, 0.47, -2.93], "In48": [3.23, 0.59, -0.07], "In43": [0.31, 3.38, -0.34], "H231": [-0.46, -0.22, 3.59], "Al130": [-2.34, 2.75, 1.57], "O120": [1.37, 1.6, 3.62], "O199": [2.39, -0.87, 3.52], "Al147": [2.6, 2.63, 2.81], "O103": [1.95, 4.21, -1.36], "O97": [4.23, 1.94, -1.36], "O172": [4.76, -0.28, 0.98], "O219": [-0.1, 4.89, 1.07], "O98": [-0.84, 4.8, -1.56], "Al151": [-4.78, 0.99, 2.07], "O193": [4.32, 2.2, 2.87], "O180": [3.74, -3.36, 3.44], "O230": [-3.55, -3.12, 5.06], "O217": [4.8, -1.42, 4.86], "Al138": [4.7, 3.58, 4.26], "Al133": [4.7, -3.28, 4.99], "O210": [4.76, 5.06, 5.51], "O165": [4.92, -3.15, 6.91]}}, "change of HSE06's formation energy in a cell of twice the area, eV": 0.09, "higher_forms_without_the_electronic_search": {"r²SCAN": [{"eV_higher": 0.28, "net_spin_moment_mu_B": 0, "new_bonds_angstrom": {"Al128–O165": 2.26, "Al140–O216": 2.25, "Al164–O221": 1.89, "O203–H231": 0.96}, "broken_bonds_angstrom": {"Al148–O165": 2.51, "Al164–O203": 3.11}}, {"eV_higher": 0.36, "net_spin_moment_mu_B": 0, "new_bonds_angstrom": {"Al128–O165": 2.24, "Al143–O199": 2.04, "Al164–O221": 1.86, "O203–H231": 1.02}, "broken_bonds_angstrom": {"O113–Al143": 3.29, "Al148–O165": 2.55, "Al164–O203": 3.49}}, {"eV_higher": 0.45, "net_spin_moment_mu_B": 0, "new_bonds_angstrom": {"Al140–O216": 1.89, "O203–H231": 0.97}, "broken_bonds_angstrom": {"Al140–O203": 2.45}}, {"eV_higher": 0.69, "net_spin_moment_mu_B": 0, "new_bonds_angstrom": {"In46–O117": 2.28, "O101–H231": 1.0, "Al133–O230": 2.18, "Al139–O204": 2.04}, "broken_bonds_angstrom": {"Al128–O204": 2.7, "Al133–O196": 2.9}}, {"eV_higher": 0.76, "net_spin_moment_mu_B": 0, "new_bonds_angstrom": {"O115–H231": 0.99}, "broken_bonds_angstrom": {"Al133–O165": 2.86, "Al133–O217": 3.07, "Al148–O210": 2.37, "Al150–O196": 2.97}}, {"eV_higher": 1.05, "net_spin_moment_mu_B": 0, "new_bonds_angstrom": {"O113–H231": 0.99, "Al130–O219": 1.96}, "broken_bonds_angstrom": {"In43–O113": 2.9, "In47–O219": 2.77, "Al164–O171": 2.35}}]}}, {"charge": "0", "formation_energy_eV": {"HSE06": 2.65, "HISS": 2.76, "r²SCAN": 2.51}, "in_HSE06": {"net_spin_moment_mu_B": 1, "atoms": [{"atom": "H231", "bonds_angstrom": {}, "iao_charge": 0.02}], "largest_move_of_a_host_atom_angstrom": {"within 5 Å": 0.14, "beyond": 0.04}, "hirshfeld_spins": {"H231": 0.35, "O101": 0.22, "O206": 0.07, "Al143": 0.07}, "hyperfine_couplings_MHz": [{"atom": "H231", "isotope": "H-1", "isotropic": 1000.9, "principal_values": [998.6, 1000.7, 1003.4]}, {"atom": "O101", "isotope": "O-17", "isotropic": -115.1, "principal_values": [-189.2, -78.2, -77.9]}, {"atom": "In46", "isotope": "In-115", "isotropic": -163.2, "principal_values": [-167.3, -162.8, -159.5]}, {"atom": "O113", "isotope": "O-17", "isotropic": -43.6, "principal_values": [-62.1, -34.4, -34.3]}], "localised_orbitals": [{"eV": 0.68, "spin": "up", "filling": 1.0, "share_on_the_near_atoms": 0.83, "largest_shares": {"H231": 0.35, "O101": 0.24, "O206": 0.09, "O113": 0.06}}], "included_correction_for_periodic_images_eV": 0.0, "near_atoms_angstrom": {"H231": [0.0, 0.0, 0.0], "O101": [-0.44, -0.82, -1.51], "Al143": [0.59, 0.76, 1.91], "In46": [1.05, -1.86, -0.3], "In41": [-1.93, 0.79, -0.68], "O113": [-0.89, 1.84, 1.07], "O206": [1.81, -0.71, 1.36], "O85": [-0.41, 1.96, -1.77], "O227": [-2.58, -0.58, 0.74], "O205": [-0.64, -2.57, 0.71], "O100": [2.29, -0.38, -1.47], "O114": [1.66, 1.99, 0.92], "Al140": [-1.55, -1.47, 1.79], "O203": [-0.4, -0.49, 2.76], "In40": [0.72, 0.44, -2.82], "In48": [3.18, 0.66, 0.14], "In43": [0.41, 3.33, -0.21]}}, "change of HSE06's formation energy in a cell of twice the area, eV": 0.0}, {"charge": "−1", "formation_energy_eV": {"HSE06": 4.52, "HISS": 5.06, "r²SCAN": 3.76}, "in_HSE06": {"net_spin_moment_mu_B": 0, "atoms": [{"atom": "H231", "bonds_angstrom": {"Al143": 1.689, "In46": 2.082}, "bond_angles_degrees": [110.9], "iao_charge": -0.27}, {"atom": "O113", "bonds_angstrom": {"Al130": 1.705, "In43": 2.146, "In41": 2.166}, "bond_angles_degrees": [103.9, 106.4, 121.2], "iao_charge": -0.87, "iao_charge_in_the_clean_stack": -0.85}, {"atom": "Al143", "bonds_angstrom": {"H231": 1.689, "O203": 1.821, "O120": 1.859, "O206": 1.896, "O114": 1.934}, "iao_charge": 1.2, "iao_charge_in_the_clean_stack": 1.31}, {"atom": "Al133", "bonds_angstrom": {"O180": 1.857, "O217": 1.885, "O210": 1.914, "O221": 1.96, "O165": 1.998, "O230": 2.158}, "iao_charge": 1.32, "iao_charge_in_the_clean_stack": 1.32}, {"atom": "O196", "bonds_angstrom": {"Al158": 1.733, "Al128": 1.837, "Al150": 2.122}, "bond_angles_degrees": [87.2, 119.2, 151.6], "iao_charge": -0.9, "iao_charge_in_the_clean_stack": -0.88}], "new_bonds_angstrom": {"In46–H231": 2.08, "Al133–O230": 2.16, "Al143–H231": 1.69}, "broken_bonds_angstrom": {"O113–Al143": 2.6, "Al133–O196": 2.89}, "largest_move_of_a_host_atom_angstrom": {"within 5 Å": 0.45, "beyond": 0.51}, "localised_orbitals": [{"eV": 0.99, "spin": "both", "filling": 1.0, "share_on_the_near_atoms": 0.86, "largest_shares": {"H231": 0.39, "O206": 0.1, "O101": 0.09, "O113": 0.09}}], "included_correction_for_periodic_images_eV": 0.07, "near_atoms_angstrom": {"H231": [0.02, 0.05, 0.49], "O101": [-0.47, -0.82, -1.64], "In46": [0.95, -1.65, -0.28], "In41": [-1.77, 0.77, -0.69], "Al143": [0.77, 0.55, 1.92], "O113": [-1.02, 2.1, 0.85], "O206": [2.02, -0.8, 1.44], "O205": [-0.65, -2.52, 0.75], "O100": [2.27, -0.3, -1.46], "O227": [-2.58, -0.49, 0.77], "Al140": [-1.53, -1.39, 1.8], "O85": [-0.36, 1.99, -1.86], "O114": [1.67, 1.97, 0.96], "O203": [-0.35, -0.55, 2.84], "In40": [0.71, 0.46, -2.88], "In48": [3.21, 0.71, 0.13], "In43": [0.39, 3.34, -0.19], "O120": [1.26, 1.58, 3.39], "Al130": [-2.39, 2.77, 1.61], "O180": [3.67, -3.35, 3.5], "Al158": [1.66, 4.12, 5.24], "O230": [-3.59, -3.06, 5.11], "O217": [4.8, -1.35, 4.85], "O221": [2.9, -2.37, 6.14], "Al133": [4.41, -3.17, 5.19], "O196": [2.39, -4.89, 6.32], "Al128": [2.28, -3.45, 7.46], "O210": [4.83, -5.0, 5.55], "O165": [5.04, -3.24, 7.09], "Al150": [4.22, 4.78, 7.26]}}, "change of HSE06's formation energy in a cell of twice the area, eV": 0.01, "higher_forms_without_the_electronic_search": {"r²SCAN": [{"eV_higher": 0.43, "net_spin_moment_mu_B": 0, "new_bonds_angstrom": {"Al138–H231": 1.62}}, {"eV_higher": 0.46, "net_spin_moment_mu_B": 0, "new_bonds_angstrom": {"Al130–H231": 1.76, "Al153–H231": 1.76}}, {"eV_higher": 0.59, "net_spin_moment_mu_B": 0, "new_bonds_angstrom": {"Al127–O194": 2.23, "Al133–O230": 2.01, "Al139–O204": 1.99, "Al140–H231": 1.7, "Al159–H231": 1.65}, "broken_bonds_angstrom": {"Al128–O204": 2.78, "Al133–O196": 3.07}}, {"eV_higher": 0.96, "net_spin_moment_mu_B": 0, "new_bonds_angstrom": {"Al143–H231": 1.84, "Al153–H231": 1.81}, "broken_bonds_angstrom": {"Al143–O206": 3.02}}, {"eV_higher": 0.99, "net_spin_moment_mu_B": 0, "new_bonds_angstrom": {"Al130–H231": 1.89, "Al134–H231": 1.69}}, {"eV_higher": 1.06, "net_spin_moment_mu_B": 0, "new_bonds_angstrom": {"Al133–O230": 2.11, "Al134–H231": 1.57}, "broken_bonds_angstrom": {"O110–Al134": 2.59, "Al133–O196": 2.95}}]}}], "agreement_of_the_functionals": {"formation_energies_of_one_sign": "3 of 3"}, "run_times": ["r²SCAN relaxation in our DFT code (230 atoms): 73 s on 16 vCPUs (AMD EPYC).", "search of the defect's forms with the learned potential PET-MAD, 2 runs (231 atoms): 229 to 271 s each on 16 vCPUs (Intel Xeon).", "r²SCAN single point with a search for lower states in our DFT code (230 atoms): 100 s on 16 vCPUs (AMD EPYC).", "r²SCAN rough single points on the proposed forms in our DFT code, 5 runs (231 atoms): 83 to 132 s each on 16 vCPUs (AMD EPYC, AMD EPYC 9755, Intel Xeon).", "r²SCAN relaxation in our DFT code, 31 runs (230 to 231 atoms): 10 to 18 s each on one H100.", "relaxations with a learned potential, and not DFT, 6 runs (231 atoms): 10 to 23 s each on one shared H100.", "r²SCAN single point with a search for lower states in our DFT code, 4 runs (231 atoms): 11 to 12 s each on one H100.", "HSE06 relaxation in our DFT code (230 atoms): 186 s on 16 vCPUs (AMD EPYC).", "HSE06 single point with a search for lower states in our DFT code (230 atoms): 371 s on 32 vCPUs (AMD EPYC).", "HSE06 relaxation in our DFT code, 6 runs (231 to 461 atoms): 15 to 49 s each on one H100.", "HSE06 single point with a search for lower states in our DFT code, 6 runs (231 atoms): 30 to 192 s each on one H100.", "HISS single point with a search for lower states in our DFT code, 3 runs (231 atoms): 43 to 46 s each on one H100.", "HISS single point with a search for lower states in our DFT code (230 atoms): 462 s on 32 vCPUs (AMD EPYC).", "TASK single point with a search for lower states in our DFT code, 3 runs (231 atoms): 11 to 13 s each on one H100.", "TASK single point with a search for lower states in our DFT code (230 atoms): 94 s on 16 vCPUs (AMD EPYC).", "HSE06 relaxation in our DFT code (460 atoms): 26 s on one H200."]}